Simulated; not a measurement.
{"formula": "Si3N4", "space_group": "P6_3/m", "property": "Seebeck coefficient against doping and temperature", "of": {"carriers": "holes"}, "method": {"name": "Boltzmann equation at a constant relaxation time, on HSE06's bands with spin–orbit coupling, as our own script fitted them to its levels and r²SCAN's", "program": "The DFT code and BoltzTraP2 26.3.1", "known_error": "In our only tests with gaps over 1 eV in r²SCAN, on three oxides and TiCoSb, whose gaps reach 2.2 eV, it fell short of all 14 measured coefficients, typically by a third."}, "notes": ["BoltzTraP2 interpolated the bands from 168 k-points that symmetry leaves distinct, and misses further points near the edges by about 3 meV.", "Each mass is that of one parabolic band with as many holes and the same conductivity or Seebeck coefficient.", "The values without an axis are for grains of all orientations side by side.", "While one sign of carrier conducts, the coefficient depends on how the relaxation time changes with energy, and not on its length. The second set of values has scattering in proportion to the density of states, which in doped crystals missed measurements by more, nearly always falling short, and sometimes had the wrong sign.", "Doping only moves the Fermi level in the static crystal's bands, which is crude at 10²¹ per cm³. Phonon drag and polarons are left out, and whether the crystal can be so doped or so heated isn't calculated.", "The remaining notes are on the crystal's structure and ground state.", "The gap in r²SCAN is typically 20 to 30% too narrow, by our tests."], "caution": "Some of these results are doubtful; see the notes after them.", "values": {"net_doping_per_cm3": [1e+18, 1e+19, 1e+20, 1e+21], "seebeck_coefficient_microvolt_per_K": {"300 K": [558, 360, 175, 50], "600 K": [653, 455, 262, 107], "900 K": [717, 519, 323, 153]}, "seebeck_coefficient_with_scattering_by_density_of_states_microvolt_per_K": {"300 K": [503, 307, 128, -4], "600 K": [589, 391, 198, 35], "900 K": [643, 445, 250, 78]}, "seebeck_coefficient_by_axis_microvolt_per_K": {"a": {"300 K": [557, 360, 174, 50], "600 K": [650, 452, 259, 98], "900 K": [706, 508, 312, 135]}, "c": {"300 K": [559, 362, 176, 49], "600 K": [662, 465, 273, 138], "900 K": [752, 554, 361, 204]}}, "conductivity_over_relaxation_time_1e18_per_ohm_m_s": {"300 K": [0.027, 0.27, 2.6, 20], "600 K": [0.023, 0.23, 2.3, 18], "900 K": [0.019, 0.19, 1.9, 16]}, "conductivity_over_relaxation_time_by_axis_1e18_per_ohm_m_s": {"a": {"300 K": [0.032, 0.32, 3.1, 24], "600 K": [0.028, 0.28, 2.7, 21], "900 K": [0.023, 0.23, 2.2, 18]}, "c": {"300 K": [0.016, 0.16, 1.6, 12], "600 K": [0.014, 0.14, 1.4, 12], "900 K": [0.013, 0.13, 1.3, 12]}}, "fermi_level_below_the_valence_band_top_eV": {"300 K": [-0.1, -0.04, 0.03, 0.19], "600 K": [-0.27, -0.15, -0.02, 0.16], "900 K": [-0.46, -0.28, -0.09, 0.13]}, "conductivity_mass_in_electron_masses": {"300 K": [1.0, 1.0, 1.1, 1.4], "600 K": [1.2, 1.2, 1.2, 1.6], "900 K": [1.4, 1.5, 1.5, 1.8]}, "seebeck_mass_in_electron_masses": {"300 K": [1.6, 1.6, 1.7, 1.7], "600 K": [1.7, 1.7, 1.7, 1.9], "900 K": [1.9, 1.9, 1.9, 2.1]}, "highest_power_factor_over_relaxation_time_1e10_W_per_m_K2_s": {"300 K": 8.3, "600 K": 21, "900 K": 37}, "doping_at_that_power_factor_per_cm3": {"300 K": 2e+20, "600 K": 5e+20, "900 K": 1e+21}, "seebeck_coefficient_at_that_power_factor_microvolt_per_K": {"300 K": 140, "600 K": 144, "900 K": 153}, "gap_of_these_bands_eV": 5.77}, "structure": {"cell": {"a": 7.606, "c": 2.906}, "sites": [["Si", "6h", 0.1754, 0.406, 0.25], ["N", "2c", "1/3", "2/3", 0.25], ["N", "6h", 0.3303, 0.2991, 0.25]], "relaxed_in": "r²SCAN", "starting_structure": "a measured one from the Crystallography Open Database"}, "ground_state": {"method": "r²SCAN", "program": "dft", "energy_above_hull_meV_per_atom": 0, "magnetic_order": "none"}, "notes_on_the_results": {"notes": ["The bands are r²SCAN's, corrected by a fit to HSE06's own levels at 43 k-points. Near the edges the fit misses a point that is left out of it by about 2 meV, on average.", "The bands have a gap of 5.77 eV, against a gap of 4.99 eV in r²SCAN with spin–orbit coupling.", "Within 0.3 eV of their top, the valence bands have maxima at a point near k = (0, 0, 0.17) (2 valleys). Here k is in the reciprocal axes of the conventional cell. Valleys with a barrier of under 15 meV between them count as one.", "The highest power factor is sought among the dopings of 10¹⁷ to 10²¹ per cm³ that give the coefficient the carriers' own sign, and leave the Fermi level within 0.5 eV of the gap. At 900 K it is still rising at one of those limits."]}, "run_times": {"this_property": ["r²SCAN+SOC single point with band energies, 6 runs (14 atoms, 72 k-points): from 13 s (bands at 11 k-points) to 49 s (bands at 99 k-points) on 16 vCPUs, summing to 2.5 min.", "Gaussian-process model of a hybrid's correction to the bands, 3 runs: 1 to 2 s each on 4 vCPUs (AMD EPYC), summing to 5 s.", "HSE06+SOC single point with band energies, 2 runs (14 atoms, 63 k-points, light settings): 4.5 min (bands at 18 k-points) and 5.1 min (bands at 13 k-points) on 16 vCPUs (AMD EPYC).", "BoltzTraP2, band interpolation and Boltzmann transport (14 atoms, 9 bands, 168 irreducible k-points): 7 s on 4 vCPUs (Intel Xeon).", "BoltzTraP2, band interpolation and search for valleys (14 atoms, 9 bands, 168 irreducible k-points): 17 s on 4 vCPUs (Intel Xeon).", "Together these used 3.2 vCPU-hours."]}}